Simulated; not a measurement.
{"step": "SiH2I* → SiH2* + I*", "face": "Cu(111)", "about": "Part of a network of reactions for the thermal atomic layer deposition of Cu on itself. The slab was cut from the crystal at rev-vdW-DF2's lattice (a = 3.608 Å), and is 6.2 Å thick, with its lowest 50% of atoms held. In rev-vdW-DF2's tests of this slab with Cl, CO and an adatom, a finer k-mesh than the energies' moved an energy of adsorption by up to 0.02 eV (1.4%), a wider cell (where the site was the same) by 0.03 eV (2.2%), and more held layers by 0.04 eV (3.0%), where the percentages are of those energies' mean size.", "method": "Plane-wave PAW DFT in our DFT code. rev-vdW-DF2 made the structures and vibrations, from starts that learned potentials proposed, and r²SCAN+rVV10, optB88-vdW and RPBE are single points on those structures. optB88-vdW is close kin to rev-vdW-DF2, so their agreement shows little, and RPBE has no dispersion, so it binds large fragments too weakly. A star marks what is adsorbed. Each fragment is alone in its cell on a clean face, where a film that grows is crowded and rough. Energies are electronic, with no zero-point energy unless they say so. The slab is Cu64, with its lowest 32 atoms held, in a cell of 0.90 nm² by 22.5 Å, with a dipole correction. Its k-mesh is 2×2 shifted for structures and 4×4 shifted for energies, which are extrapolated from a Gaussian smearing of 0.2 eV. Each energy had a search for lower electronic states. rev-vdW-DF2's also tested for a magnet, and the other methods have spin only where it found one. Wavenumbers are with the slab held still, so by the reduced mass the stretch of a bond to one of its atoms is too low, by up to about half where that atom is much the lighter. Reactants and products are each at their lowest found, and apart, from runs that aren't among those timed here. Atoms count as bonded within 1.22 times the sum of their covalent radii plus 0.1 Å, and hollows of different stacking aren't told apart.", "search": "The learned potential PET-MAD began 18 scans and 40 guesses with the bonds half made, and refined the lowest, which it also tried at 24 other places. Another learned potential climbed from 32 copies of the lowest tops. DFT tried 3 of the lowest paths, and a lower one may exist. Moves between sites and conformers are taken to be faster than the step. One calculator jumped between all these structures, which is the likely cause of any warning on its trajectory's energy.", "known_errors": ["Against 15 barriers of small molecules on Ru, Rh, Ir and NiAl, derived from measurements (three are those of functionals that match molecular beams, one of them RPBE), the mean absolute error was 0.41 eV (46% of the mean size) in rev-vdW-DF2, 0.50 (55%) in r²SCAN+rVV10, 0.35 (39%) in optB88-vdW and 0.16 (18%) in RPBE. On average rev-vdW-DF2 put the 7 from the gas 0.56 eV (77%) too low, the 5 splittings on the surface 0.29 eV (31%) too low and the 3 recombinations 0.28 eV (22%) too high. In rev-vdW-DF2, 29 differences between them of over 0.2 eV (0.87 on average) were 58% off, and 86% had the right sign. So rev-vdW-DF2 missed our pass mark (0.2 eV and 25%, with differences under 50% off and 85% right in sign). RPBE met it. Trends between faces are barely tested. No measured case had a halogen, a precursor or a large ligand, or was on Mo or a silicide.", "A random 162 steps were searched again on PET-MAD alone, about three times as hard and from another seed. In rev-vdW-DF2 its top was over 0.1 eV lower (about 14% of a typical barrier) in 24, and that much higher in 11. Only 10 of the lower ones were converged saddles that lead to the products, and those were at most 0.5 eV lower.", "As a test of the program alone, VASP made r²SCAN+rVV10 single points on the same structures for 1099 steps of smaller fragments without spin. Its barriers differed from our DFT code's by a mean 0.004 eV (0.6% of their mean size), and by at most 0.03."], "outcome": "The top is a saddle that was converged on DFT's forces, with a negative curvature along its mode. DFT relaxations from its two sides gave the structures before and after it. Those could stop at 0.05 eV/Å, so either may be a shelf and no true minimum.", "top_above_the_reactants_eV": {"rev-vdW-DF2": 0.0, "r²SCAN+rVV10": -0.03, "optB88-vdW": -0.01, "RPBE": 0.01, "range": "0.04 eV, of values near zero (0.03 eV without RPBE)"}, "reaction_energy_eV": {"rev-vdW-DF2": -0.18, "r²SCAN+rVV10": -0.36, "optB88-vdW": -0.14, "RPBE": -0.11, "range": "0.25 eV, 127% of their mean size (0.22 eV without RPBE)", "signs": "agree"}, "rates": {"about": "By transition-state theory, at kT/h over the highest in free energy of the top and the two sides, with no tunnelling, diffusion or count of equivalent paths. Where two fragments meet, a constant is per site, and is to be multiplied by both coverages. The adsorbate's atoms vibrate harmonically on a rigid slab, with imaginary modes and those under 50 cm⁻¹ raised to that, which understates the entropy of what is loosely bound.", "°C": [200, 300, 400], "forward": {"rev-vdW-DF2_zero_point_change_to_the_top_eV": -0.02, "rev-vdW-DF2_prefactor_over_the_top_at_300_°C_per_s": "2.4e+12", "log10_rate_constant_per_s": {"rev-vdW-DF2": [12.6, 12.6, 12.6], "r²SCAN+rVV10": [13.0, 12.9, 12.8], "optB88-vdW": [12.7, 12.7, 12.6], "RPBE": [12.5, 12.5, 12.5], "range": [0.5, 0.4, 0.3], "range_without_RPBE": [0.4, 0.3, 0.2]}}, "backward": {"rev-vdW-DF2_zero_point_change_to_the_top_eV": -0.01, "rev-vdW-DF2_prefactor_over_the_top_at_300_°C_per_s": "9.1e+12", "log10_rate_constant_per_s": {"rev-vdW-DF2": [11.1, 11.5, 11.7], "r²SCAN+rVV10": [9.5, 10.2, 10.6], "optB88-vdW": [11.6, 11.9, 12.1], "RPBE": [11.8, 12.0, 12.2], "range": [2.3, 1.8, 1.6], "range_without_RPBE": [2.1, 1.7, 1.5]}}}, "in_rev-vdW-DF2": {"apart": {"SiH2I*": "Si to 3 Cu; I to 3 Cu", "I*": "I to 3 Cu", "SiH2*": "Si to 3 Cu; H to 1 Cu"}, "along_the_path": {"before": {"eV_against_the_top_on_the_structures_mesh": -0.02, "parting_Si1–I4_Å": 2.99, "bonded": "Si to 3 Cu; I to 3 Cu"}, "top": {"eV_against_the_top_on_the_structures_mesh": 0.0, "parting_Si1–I4_Å": 3.48, "bonded": "Si to 3 Cu; I to 3 Cu"}, "after": {"eV_against_the_top_on_the_structures_mesh": -0.22, "parting_Si1–I4_Å": 4.36, "bonded": "Si to 3 Cu; I to 3 Cu"}}, "at_the_top": {"bonds_to_the_slab_Å": {"Si1–Cu(s)": [2.3, 2.43, 2.47], "I4–Cu(s)": [2.68, 2.68, 2.78]}, "own_bonds_Å": {"Si1–H2": 1.51, "Si1–H3": 1.5}, "bader_charge_e": -0.09, "bader_charges_e": {"Si1": 1.4, "H2": -0.62, "H3": -0.62, "I4": -0.25}, "work_function_eV": {"clean": 5.02, "with_it": 4.81}, "d_band_centre_of_the_bonded_atoms_when_clean_eV": -2.44, "largest_move_of_a_slab_atom_Å": 0.15, "wavenumbers_cm-1": "27i 44 66 95 106 223 268 301 476 908 2069 2085", "structure_Å": "Si1 0.00 0.00 1.91; H2 -0.91 -0.84 2.77; H3 0.82 0.76 2.92; I4 2.92 -1.86 2.30; Cu(s) -1.11 -1.01 0.00; Cu(s) 1.41 -0.99 0.14; Cu(s) 0.16 1.25 -0.01; Cu(s) 2.74 -3.26 0.03; Cu(s) 4.05 -0.97 0.04"}}, "notes": ["In r²SCAN+rVV10 the top lies below the reactants or the products, so the barrier is only the rise to the higher of those."], "run_times": ["a search for a fragment's poses with the learned potential PET-MAD (68 atoms): 163 s on 16 vCPUs (Intel Xeon).", "a search for a step's saddles with the learned potential PET-MAD (68 atoms): 1,073 s on 16 vCPUs (AMD EPYC).", "rev-vdW-DF2 search for a saddle and its ends in our DFT code, with the learned potential PET-MAD choosing the steps, 2 runs (68 atoms): 569 to 870 s each on 16 vCPUs (Intel Xeon).", "rev-vdW-DF2 relaxation of a slab in our DFT code (64 atoms): 33 s on 16 vCPUs (AMD EPYC).", "rev-vdW-DF2 single point on a slab in our DFT code, with a search for lower electronic states, 3 runs (64 to 68 atoms): 61 to 679 s each on 16 vCPUs (AMD EPYC, Intel Xeon).", "r²SCAN+rVV10 single point on a slab in our DFT code, with a search for lower electronic states, 2 runs (64 to 68 atoms): 156 to 334 s each on 16 vCPUs (AMD EPYC, Intel Xeon).", "optB88-vdW single point on a slab in our DFT code, with a search for lower electronic states, 2 runs (64 to 68 atoms): 51 to 77 s each on 16 vCPUs (AMD EPYC).", "RPBE single point on a slab in our DFT code, with a search for lower electronic states, 2 runs (64 to 68 atoms): 42 to 110 s each on 16 vCPUs (AMD EPYC, Intel Xeon).", "searches for saddles and their ends with a learned potential, and not DFT (68 atoms): 18 s on one shared H100.", "rev-vdW-DF2 force constants of an adsorbate by finite differences in our DFT code (68 atoms): 273 s on 16 vCPUs (AMD EPYC)."]}